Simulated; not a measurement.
{"formula": "Ba4Ge3S9Cl2", "space_group": "P6_3", "property": "Bader charges", "method": {"name": "r²SCAN+rVV10, with Bader's analysis of the density", "program": "our DFT code", "known_error": "In our tests on over 100 crystals, our DFT code's and VASP's mean charges of an element differed by 0.01 e in the median, and by about 0.3 e at most, in perchlorates, where our DFT code's match a calculation with all the electrons."}, "notes": ["Sites are numbered by element in the order of the structure's list, and are given only where an element's atoms differ by 0.05 e or more.", "A Bader charge is not an oxidation state: in a salt it's usually smaller, and in an alloy it also counts how the atoms share the space.", "Our own script averages the atoms' charges, and gives any maximum of the density on a bond between two like atoms of a non-metal or metalloid to those atoms.", "The remaining notes are on the crystal's structure and ground state.", "The gap in r²SCAN+rVV10 is typically 20 to 30% too narrow, by our tests."], "structure": {"cell": {"a": 9.787, "c": 12.058}, "sites": [["Ba", "2b", "1/3", "2/3", 0], ["Ba", "6c", 0.076, 0.3294, 0.6836], ["Ge", "6c", 0.1154, 0.4459, 0.3524], ["S", "6c", 0.0707, 0.7535, 0.9393], ["S", "6c", 0.0863, 0.4241, 0.1738], ["S", "6c", 0.1147, 0.6635, 0.4164], ["Cl", "2a", 0, 0, 0.2196], ["Cl", "2b", "1/3", "2/3", 0.7411]], "relaxed_in": "r²SCAN+rVV10", "starting_structure": "a measured one from the Crystallography Open Database"}, "values": {"mean_charges_e": {"Ba": 1.56, "Ge": 1.4, "S": -0.98, "Cl": -0.81}, "charges_of_unlike_sites_e": {"Ba1": 1.52, "Ba2": 1.58, "S1": -1.02, "S2": -1.05, "S3": -0.88}, "mean_basin_volumes_Å3": {"Ba": 27.1, "Ge": 12.8, "S": 31.8, "Cl": 32.4}}, "ground_state": {"method": "r²SCAN+rVV10", "program": "our DFT code", "energy_above_hull_meV_per_atom": 0, "magnetic_order": "none"}, "run_times": {"this_property": ["Our DFT code, r²SCAN+rVV10 single point with Bader charges (36 atoms, 48 k-points): 31 s on 16 vCPUs (AMD EPYC)."]}}